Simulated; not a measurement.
{"material": "amorphous SiO₂/largely crystalline HfO₂ with an oxide layer of Sn", "family": "dipole layers between amorphous silica and largely crystalline hafnia", "design": {"dopant": "Sn", "codopant": null, "share": 50}, "added_cations_1e14_per_cm2": {"Sn": 7.26}, "method": "Learned potentials made this structure. NEP89 quenched the two films, and PET-MAD relaxed them, and then, with every mass set to 25 u, melted the middle of the stack at 5000 K, held it at 3200 K for 4.5 ps, cooled it to 1400 K in 9 ps and then to 100 K, and relaxed it. r²SCAN at 500 eV (PAW, Γ point, dipole correction) then relaxed it for up to 12 steps, towards 0.12 eV/Å. Atoms tagged 0 stayed where the potentials put them, and those tagged 2 moved as one body. The undoped stacks' and crystalline oxides' values were calculated beforehand in the DFT code, with the same PAW files. A threshold shift is the vacuum step of a blank, which is the same stack with a layer of HfO₂, less this stack's.", "check_against_measurements": "This method missed its check: for six elements, differences between mean shifts were 0.32 V off, where 0.25 was allowed and predicting no change gives 0.44. That supports a large change's direction, and not its size. The other quantities are unchecked. No measured shift was compared for Sn.", "limits": "There is no silicon channel, gate metal or fixed charge, and the layer was put at the interface by hand. The potentials have no explicit long-range electrostatics. PET-MAD's energies favour large dipoles more than r²SCAN's do, so it probably exaggerates differences between layers. The slab's free faces can set its gap. The melt's height is fixed by an assumed volume for each oxide, which the added thickness mostly repeats.", "note": "This is one small glass. Its step scatters from glass to glass by 0.6 to 1.2 V, depending on the layer, so only the mean of many is a prediction. A state's shares are as the DFT code divides it among the atoms, and another division would give other shares.", "zero_of_the_shifts": "The blank only adds HfO₂ to HfO₂, which should shift nothing, yet its vacuum step lies 0.26 ± 0.05 V from that of the stack with no layer, for an unknown cause. So the zero of these shifts is unsure by about that much, and those from the blank were mostly more negative than the measured ones. This layer's mean shift is negative from the blank and positive from the stack with no layer, so the calculation doesn't show which way it moves a threshold.", "threshold_shift_of_all_cells_V": {"mean": -0.005, "standard_error": 0.066, "cells": 121, "mean_from_the_stack_with_no_layer": 0.246}, "r2SCAN": {"vacuum_step_hafnia_less_silica_eV": -1.488, "slab_gap_eV": 2.751, "highest_filled_state_shares": {"O": 0.96, "Si": 0.0, "Hf": 0.02, "Sn": 0.02}, "lowest_empty_state_shares": {"O": 0.57, "Si": 0.01, "Hf": 0.05, "Sn": 0.37}, "threshold_shift_V": 0.52, "largest_force_left_eV_per_angstrom": 0.091, "dopants": {"Sn": {"effective_coordination_number": 4.86, "oxygen_bond_angstrom": 2.028, "share_of_its_oxygens_on_Si": 0.29, "share_of_its_oxygens_on_Hf": 0.65}}, "Si_O_Si_bridges": 44, "oxygens_on_one_Si": 8, "O_O_bonds": 0}, "structure_from_the_learned_potentials": {"cell_angstrom": [10.5, 10.5, 29.0], "elements": "O O O Si O O Si O O Si Si Si O O Si Si O Si O Si O Si Si Si O O Si O Si O O O Si Si O O Si O O Si O O Si O O O O O O O O O O Si O Si Si O O Si O O O O O O O O Si O O O O Hf Hf O O O O O O O O Hf Hf O O Hf O O O Hf O O O O Hf Hf O O O O Hf O Hf O O O Hf O Hf Hf O O O O O Hf Hf Hf O O O Hf Hf O O Hf O Hf O O O Hf O Hf O O O O Hf O Hf O O Sn O Sn O O O O O O O O O Sn O Sn O Sn O O Sn Sn O Sn", "tags": "011011110011110001000010000011011101011110111101000011001110011110001010212112212221211212111111112222111222212212111221122122111222221121122211111111111111111111111111", "positions_angstrom": [[9.99, 1.163, 5.203], [6.57, 1.422, 10.439], [3.807, 1.259, 10.268], [6.334, 0.602, 6.993], [10.19, 8.434, 9.196], [9.884, 3.964, 11.96], [8.284, 3.785, 11.685], [7.557, 2.192, 20.35], [8.33, 4.993, 7.696], [7.31, 4.896, 8.96], [0.094, 1.64, 9.081], [4.501, 8.574, 9.756], [8.107, 9.532, 10.47], [0.587, 2.752, 10.102], [10.016, 8.405, 7.584], [2.273, 7.023, 6.813], [2.165, 5.665, 5.915], [7.57, 6.505, 11.395], [5.89, 4.426, 8.279], [10.462, 2.546, 5.992], [2.137, 4.033, 7.985], [7.879, 7.685, 5.77], [3.646, 4.251, 11.595], [8.198, 4.75, 6.079], [9.816, 9.944, 7.083], [5.176, 10.099, 6.441], [4.969, 8.501, 6.663], [7.59, 0.715, 5.975], [6.955, 1.344, 13.386], [7.03, 6.216, 9.861], [8.616, 7.689, 7.208], [9.042, 7.133, 11.158], [0.759, 3.966, 11.119], [9.451, 8.606, 10.638], [2.608, 6.528, 8.338], [7.95, 3.814, 10.062], [9.007, 10.452, 5.758], [4.844, 3.164, 11.633], [3.566, 4.734, 10.052], [7.681, 0.432, 9.746], [2.326, 10.472, 11.869], [3.49, 7.952, 6.219], [3.788, 7.036, 12.204], [8.528, 6.372, 15.57], [9.101, 1.178, 9.525], [0.698, 4.826, 14.946], [8.546, 9.016, 5.006], [7.716, 2.551, 12.612], [6.987, 0.029, 8.358], [0.841, 7.789, 6.862], [8.214, 6.169, 5.236], [1.482, 3.083, 5.632], [4.334, 7.27, 10.697], [5.115, 1.633, 11.155], [6.249, 7.796, 5.925], [5.566, 3.624, 6.881], [2.315, 5.162, 9.138], [4.329, 8.224, 13.275], [1.276, 0.539, 9.329], [2.477, 4.132, 6.4], [10.492, 2.224, 7.575], [6.706, 7.447, 12.332], [5.421, 9.548, 10.691], [3.069, 9.313, 9.575], [4.097, 5.488, 12.564], [5.664, 2.043, 7.193], [4.088, 3.887, 6.252], [4.992, 8.235, 8.252], [2.56, 0.184, 10.269], [6.736, 4.058, 5.832], [1.019, 5.249, 10.125], [9.41, 3.754, 5.649], [3.489, 0.48, 21.98], [8.026, 0.395, 19.492], [2.077, 5.737, 22.465], [0.912, 0.497, 16.508], [2.299, 9.314, 20.432], [8.698, 2.239, 23.944], [8.699, 9.234, 23.946], [5.961, 3.999, 18.714], [0.962, 0.488, 22.18], [6.213, 3.989, 22.18], [0.64, 9.238, 23.991], [0.704, 9.345, 17.867], [9.993, 0.487, 23.572], [7.421, 5.93, 20.351], [2.153, 5.688, 20.309], [2.078, 9.237, 22.465], [5.138, 1.645, 17.085], [8.698, 5.739, 23.947], [9.804, 8.749, 16.705], [8.161, 4.04, 19.645], [4.837, 1.882, 20.026], [9.928, 5.195, 19.975], [1.342, 2.838, 17.456], [6.757, 1.582, 14.993], [2.9, 7.51, 19.695], [6.926, 2.982, 16.696], [8.741, 7.482, 21.987], [3.448, 9.235, 23.938], [8.741, 0.483, 21.988], [0.639, 2.238, 23.993], [6.297, 7.744, 19.317], [4.672, 8.944, 19.635], [1.069, 4.114, 19.243], [6.214, 0.49, 22.179], [3.488, 3.984, 21.982], [0.96, 3.987, 22.177], [4.741, 7.487, 23.566], [4.657, 6.381, 19.403], [7.329, 9.238, 22.472], [2.076, 2.238, 22.464], [7.462, 9.147, 20.417], [5.887, 2.238, 23.993], [3.99, 9.973, 15.936], [9.909, 2.906, 19.117], [9.084, 2.95, 15.972], [4.74, 0.486, 23.565], [9.993, 3.987, 23.571], [3.785, 0.201, 19.93], [2.307, 2.717, 20.201], [0.963, 7.487, 22.179], [6.214, 7.489, 22.181], [10.05, 1.787, 17.378], [4.741, 3.987, 23.566], [5.888, 5.737, 23.994], [5.887, 4.447, 15.984], [5.052, 5.433, 17.429], [3.107, 2.86, 15.436], [7.328, 2.238, 22.471], [3.446, 2.236, 23.935], [3.448, 5.739, 23.936], [0.641, 5.736, 23.991], [9.993, 7.486, 23.571], [2.468, 8.124, 17.68], [4.17, 3.672, 19.933], [3.49, 7.483, 21.98], [6.815, 9.696, 18.081], [0.526, 7.926, 19.368], [8.738, 3.986, 21.988], [7.328, 5.738, 22.473], [5.888, 9.24, 23.993], [7.987, 7.944, 16.536], [9.91, 0.153, 18.831], [3.326, 4.343, 18.132], [2.163, 4.456, 16.203], [8.191, 4.487, 17.683], [5.954, 10.48, 16.397], [1.638, 8.715, 14.702], [3.512, 6.139, 16.028], [2.652, 0.356, 18.349], [0.722, 5.292, 17.547], [7.604, 5.13, 12.24], [8.257, 7.496, 18.524], [6.771, 9.06, 15.325], [2.13, 3.759, 11.996], [7.938, 1.487, 17.754], [6.035, 9.227, 12.579], [2.179, 7.222, 12.202], [3.177, 8.116, 15.759], [5.408, 0.965, 12.687], [2.867, 1.359, 16.671], [10.34, 9.274, 11.8], [7.572, 10.376, 13.079], [9.651, 4.921, 16.201], [9.409, 7.074, 20.053], [6.047, 7.183, 17.348], [1.485, 8.948, 12.762]]}, "structure_after_r2SCAN": {"cell_angstrom": [10.5, 10.5, 29.0], "elements": "O O O Si O O Si O O Si Si Si O O Si Si O Si O Si O Si Si Si O O Si O Si O O O Si Si O O Si O O Si O O Si O O O O O O O O O O Si O Si Si O O Si O O O O O O O O Si O O O O Hf Hf O O O O O O O O Hf Hf O O Hf O O O Hf O O O O Hf Hf O O O O Hf O Hf O O O Hf O Hf Hf O O O O O Hf Hf Hf O O O Hf Hf O O Hf O Hf O O O Hf O Hf O O O O Hf O Hf O O Sn O Sn O O O O O O O O O Sn O Sn O Sn O O Sn Sn O Sn", "tags": "011011110011110001000010000011011101011110111101000011001110011110001010212112212221211212111111112222111222212212111221122122111222221121122211111111111111111111111111", "positions_angstrom": [[9.99, 1.163, 5.203], [6.549, 1.448, 10.372], [3.78, 1.307, 10.222], [6.334, 0.602, 6.993], [10.187, 8.403, 9.19], [9.911, 4.089, 11.937], [8.344, 3.877, 11.612], [7.51, 2.6, 19.621], [8.33, 4.993, 7.696], [7.31, 4.896, 8.96], [0.069, 1.654, 9.078], [4.464, 8.595, 9.738], [8.015, 9.47, 10.356], [0.523, 2.778, 10.099], [10.016, 8.405, 7.584], [2.273, 7.023, 6.813], [2.165, 5.665, 5.915], [7.516, 6.539, 11.382], [5.89, 4.426, 8.279], [10.462, 2.546, 5.992], [2.137, 4.033, 7.985], [7.879, 7.685, 5.77], [3.636, 4.25, 11.575], [8.198, 4.75, 6.079], [9.816, 9.944, 7.083], [5.176, 10.099, 6.441], [4.969, 8.501, 6.663], [7.59, 0.715, 5.975], [7.063, 1.374, 13.096], [7.007, 6.22, 9.849], [8.616, 7.689, 7.208], [8.995, 7.167, 11.187], [0.77, 3.993, 11.093], [9.373, 8.609, 10.579], [2.608, 6.528, 8.338], [8.002, 3.841, 10.013], [9.007, 10.452, 5.758], [4.855, 3.188, 11.609], [3.588, 4.735, 10.032], [7.67, 0.431, 9.731], [2.297, 10.482, 11.798], [3.49, 7.952, 6.219], [3.617, 7.062, 12.159], [8.464, 6.812, 14.845], [9.097, 1.156, 9.54], [0.601, 5.238, 14.222], [8.546, 9.016, 5.006], [7.817, 2.592, 12.418], [6.987, 0.029, 8.358], [0.841, 7.789, 6.862], [8.214, 6.169, 5.236], [1.482, 3.083, 5.632], [4.194, 7.306, 10.677], [5.097, 1.666, 11.085], [6.249, 7.796, 5.925], [5.566, 3.624, 6.881], [2.335, 5.162, 9.125], [4.2, 8.234, 13.235], [1.262, 0.57, 9.288], [2.477, 4.132, 6.4], [10.492, 2.224, 7.575], [6.591, 7.46, 12.277], [5.351, 9.558, 10.715], [3.064, 9.368, 9.483], [3.957, 5.527, 12.538], [5.664, 2.043, 7.193], [4.088, 3.887, 6.252], [4.992, 8.235, 8.252], [2.548, 0.215, 10.206], [6.736, 4.058, 5.832], [1.047, 5.271, 10.112], [9.41, 3.754, 5.649], [3.389, 0.895, 21.202], [8.078, 0.802, 18.798], [1.976, 6.152, 21.686], [0.814, 0.968, 15.655], [2.209, 9.703, 19.67], [8.597, 2.653, 23.166], [8.599, 9.649, 23.167], [5.919, 4.349, 17.984], [0.861, 0.902, 21.401], [6.112, 4.403, 21.402], [0.539, 9.653, 23.213], [0.666, 9.702, 16.853], [9.893, 0.901, 22.793], [7.327, 6.35, 19.586], [2.045, 6.115, 19.548], [1.977, 9.651, 21.687], [4.925, 2.063, 16.467], [8.598, 6.153, 23.168], [9.548, 9.304, 15.849], [8.117, 4.451, 18.927], [4.761, 2.242, 19.315], [9.856, 5.662, 19.234], [1.271, 3.247, 16.728], [6.835, 1.72, 14.669], [2.848, 7.909, 18.966], [6.868, 3.402, 16.097], [8.64, 7.896, 21.209], [3.347, 9.649, 23.16], [8.641, 0.897, 21.21], [0.539, 2.652, 23.214], [6.2, 8.118, 18.587], [4.623, 9.396, 18.863], [1.006, 4.548, 18.511], [6.113, 0.904, 21.401], [3.388, 4.399, 21.203], [0.86, 4.402, 21.398], [4.641, 7.902, 22.788], [4.599, 6.754, 18.708], [7.229, 9.653, 21.694], [1.975, 2.653, 21.686], [7.446, 9.523, 19.629], [5.787, 2.652, 23.215], [3.872, 10.4, 15.256], [9.856, 3.336, 18.401], [8.975, 3.371, 15.274], [4.64, 0.901, 22.787], [9.893, 4.401, 22.792], [3.639, 0.613, 19.141], [2.227, 3.094, 19.456], [0.862, 7.901, 21.4], [6.114, 7.903, 21.403], [9.979, 2.197, 16.649], [4.641, 4.401, 22.787], [5.787, 6.151, 23.215], [5.815, 4.798, 15.279], [4.956, 5.779, 16.714], [3.032, 3.285, 14.697], [7.227, 2.653, 21.693], [3.346, 2.65, 23.157], [3.348, 6.153, 23.158], [0.54, 6.15, 23.213], [9.893, 7.901, 22.792], [2.527, 8.474, 17.02], [4.119, 4.029, 19.207], [3.39, 7.897, 21.202], [6.838, 10.062, 17.282], [0.386, 8.392, 18.457], [8.638, 4.4, 21.21], [7.228, 6.152, 21.695], [5.787, 9.654, 23.214], [7.839, 8.363, 15.791], [9.902, 0.528, 17.985], [3.258, 4.699, 17.452], [2.061, 4.846, 15.474], [8.127, 4.937, 16.969], [5.754, 10.882, 15.835], [1.525, 8.951, 14.615], [3.426, 6.418, 15.396], [2.481, 0.712, 17.557], [0.641, 5.706, 16.812], [7.591, 5.159, 12.214], [8.128, 7.821, 17.705], [6.318, 9.318, 14.642], [2.137, 3.705, 11.937], [7.89, 1.952, 17.158], [6.044, 9.276, 12.581], [2.02, 7.31, 12.202], [3.37, 8.425, 15.18], [5.448, 0.982, 12.592], [2.772, 1.788, 15.926], [10.195, 9.412, 11.703], [7.706, 10.451, 12.772], [9.561, 5.339, 15.475], [9.323, 7.542, 19.247], [5.839, 7.599, 16.611], [1.291, 9.057, 12.676]]}, "run_times": ["melt and quench of 2 cells with the learned potential PET-MAD, 64 runs (168 atoms): 2,210 to 6,397 s each on 4 vCPUs (AMD EPYC, Intel Xeon).", "r²SCAN relaxation, 126 runs (168 atoms): 108 to 1,826 s each on 16 vCPUs (AMD EPYC, Intel Xeon).", "HSE06 single point, 4 runs (168 atoms): 455 to 894 s each on 16 vCPUs (AMD EPYC, Intel Xeon)."]}